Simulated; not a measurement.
{"formula": "NaSc3Cl8", "space_group": "R-3m", "property": "orbital make-up of the electronic states", "method": {"name": "r²SCAN+rVV10, with Löwdin's projections of the states", "program": "our DFT code", "known_error": "In our tests on 61 crystals, our DFT code and VASP agreed within 0.05 eV on a centre and 1 point on a share nine times in ten, but another choice of orbitals often changes a share by 10 to 60% of itself, and typically moves a centre by 0.1 eV, or by 0.3 for an early metal's d and 0.7 for a metal's p."}, "notes": ["Our DFT code projects the states on free atoms' orbitals, made orthogonal by Löwdin's method, and our own script averages over energy, so counts and shares are approximate.", "A shell's centre is the mean energy of the middle 80% of its filled states, over all its element's atoms, and its marks are the means around their 10% and 90% points. Its count includes its share of the bonds, so a formally empty shell has one too.", "Energies are from the Fermi level, and states are counted down to −17 eV. A shell may have gaps between its marks, so its centre is a mean and needn't be a level. Weight in a distant band can pull a mark far out, and the centre too.", "Densities of states are of both spins, and are converged to about 5%, except beside narrow peaks and in dips. Those at the Fermi level are averaged over about 0.1 eV, so beside a steep edge they take in its tail.", "The rest of the states lies in shells that aren't named, such as most elements' outer s, or in no orbital, as between the atoms. Most metals' empty p shells aren't projected on, so their neighbours' counts and shares take in part of that weight.", "The d shell of Sc is wide enough to take in part of the neighbours' states, so its weight in the filled states and at the Fermi level can be too high.", "The remaining notes are on the crystal's structure and ground state.", "Without a U, r²SCAN+rVV10 can turn an insulating oxide or halide with moments into a metal.", "r²SCAN+rVV10 can give a metal moments that are too large, or that the real one lacks, and can choose the wrong order."], "caution": "The crystal's structure or ground state is in some doubt; see the notes after the results.", "values": {"filled_shells": {"Sc 3d": {"electrons_per_atom": 1.5, "centre_eV": -3.98, "lower_mark_eV": -6.9, "upper_mark_eV": -0.2}, "Cl 3p": {"electrons_per_atom": 5.5, "centre_eV": -5.95, "lower_mark_eV": -7.1, "upper_mark_eV": -4.9}}, "states_at_the_fermi_level_per_eV_per_atom": 0.25, "mean_states_per_eV_per_atom_in_ranges_from_the_fermi_level": {"−1.5 to 0 eV": 0.11, "−0.3 to 0 eV": 0.29, "0 to 0.3 eV": 0.28, "0 to 1.5 eV": 0.76}, "shares_at_the_fermi_level_percent": {"Sc 3d": 88, "Cl 3p": 9, "the rest": 4}, "states_at_the_fermi_level_per_eV_per_atom_of_its_element": {"Sc 3d": 0.88, "Cl 3p": 0.032}}, "structure": {"cell": {"a": 7.428, "c": 17.766}, "sites": [["Na", "3a", 0, 0, 0], ["Sc", "9e", 0.5, 0, 0], ["Cl", "6c", 0, 0, 0.2504], ["Cl", "18h", 0.1591, 0.8409, 0.5856]], "relaxed_in": "r²SCAN+rVV10", "starting_structure": "a calculated one from the Alexandria database"}, "ground_state": {"method": "r²SCAN+rVV10", "program": "our DFT code", "energy_above_hull_meV_per_atom": 20, "magnetic_order": "antiferromagnetic", "kind_of_order_is_decided_in_this_method": false}, "notes_on_the_results": {"notes": ["Within 1.5 eV of the Fermi level the density of states, per eV and atom and averaged over about 0.1 eV, is highest (1.52) at +0.95 eV. It stays above half of that from +0.48 to +1.18 eV. Unaveraged, it is under 0.002, as in a gap or a very light band, from about −4.57 to −0.57 eV.", "The remaining notes are on the crystal's structure and ground state.", "The crystal's relaxation began in space group C2/m with 12 atoms in the primitive cell, and ended within 0.03 Å of the higher symmetry of space group R-3m.", "The magnetic order is undecided, since the lowest states are too close to rank with confidence."]}, "run_times": {"this_property": ["Our DFT code, r²SCAN+rVV10 single point with density of states (24 atoms, 108 k-points, 726-point k-mesh for the density of states, spin-polarised): 5.0 min on 16 vCPUs (Intel Xeon)."]}}